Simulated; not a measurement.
{"formula": "C10H8Cl4O6Pb", "space_group": "C2/c", "property": "point defect", "of": {"defect": "N on O's site", "site": ["O", "8f", 0.1166, 0.0873, 0.7144]}, "method": {"name": "DD-RSH-CAM supercell at one k-point, with the atoms held where r²SCAN+rVV10 left them after a search in PBEsol, and corrected for its size", "program": "VASP 6.6.1, with our DFT code for the band gap and the permittivities, and pydefect 0.10.1 for the correction", "known_error": "Four deep acceptors' levels were 0.4 to 1.2 eV deeper than measured."}, "notes": ["Only the nearest neighbours are listed, so longer bonds may be left out.", "In our tests on nine oxides of Zn, Cd or main-group metals, DD-RSH-CAM's gap was always wider than the measured one, by 0.7 eV on average. So this gap may be too wide, and levels may lie nearer one edge or both than is given.", "The remaining notes are on the crystal's structure and ground state.", "The gap in r²SCAN+rVV10 is typically 20 to 30% too narrow, by our tests."], "caution": "Some of these results are doubtful; see the notes after them.", "structure": {"cell": {"a": 12.976, "b": 15.784, "c": 7.795, "beta": 96.84}, "sites": [["Pb", "4e", 0, 0.048, 0.25], ["H", "8f", 0.1599, 0.123, 0.5217], ["H", "8f", 0.1851, 0.4113, 0.5262], ["H", "8f", 0.1924, 0.318, 0.6547], ["H", "8f", 0.2306, 0.4174, 0.7499], ["C", "8f", 0.1323, 0.1012, 0.8732], ["C", "8f", 0.1434, 0.247, 1.0047], ["C", "8f", 0.1932, 0.1788, 0.9368], ["C", "8f", 0.1999, 0.3179, 0.0673], ["C", "8f", 0.2298, 0.3786, 0.6337], ["O", "8f", 0.1007, 0.0534, 0.9851], ["O", "8f", 0.1166, 0.0873, 0.7144], ["O", "8f", 0.1659, 0.1355, 0.4002], ["Cl", "8f", 0.0116, 0.243, 1.0107], ["Cl", "8f", 0.1372, 0.4038, 0.1435]], "relaxed_in": "r²SCAN+rVV10", "starting_structure": "a measured one from the Crystallography Open Database"}, "values": {"host_band_gap_eV": 6.63, "stable_charges": [1, 0, -1], "transition_levels": [{"charges": "+1/0", "above_valence_band_eV": 1.46, "below_conduction_band_eV": 5.17}, {"charges": "0/-1", "above_valence_band_eV": 3.22, "below_conduction_band_eV": 3.41}]}, "ground_state": {"method": "r²SCAN+rVV10", "program": "our DFT code", "energy_above_hull_meV_per_atom": 291, "magnetic_order": "none"}, "notes_on_the_results": {"notes": ["Charges from +1 to −1 were calculated, in a supercell of 116 atoms whose images lie 12.4 Å apart. There, at one mean-value k-point, away from Γ, VASP relaxed eleven defect structures with PBEsol, and then, with r²SCAN+rVV10, the best at each charge that the defect held. A relaxation stops, often at its first step in the second functional, once it is predicted to gain under 4 meV more in the first or 8 meV in the second, and that gain is counted. One that runs out of steps may have up to 50 meV left. The size correction (after Kumagai and Oba) uses a static permittivity of 4.3 to 5.6 by axis. Of three sites it is on the one that is lowest at a charge of −1, by 0.17 and 0.35 eV in PBEsol. Its other charges were started only there, and on another site its levels may differ.", "VASP then ran DD-RSH-CAM on three of the defect's structures and on the perfect cell, with the atoms held. Those are the states that were stable in r²SCAN or might become so, and the hybrid hasn't tested any other charge. The valence-band top is the perfect cell's highest level, moved by r²SCAN's step from its k-point to the true top, and the gap of 6.6 eV is DD-RSH-CAM's by our DFT code. These values leave out spin–orbit coupling, which narrows the ground state's gap by 0.07 eV. DD-RSH-CAM's share of exact exchange falls from 100% at short range to 36% at long range, which is the inverse of the crystal's electronic permittivity, and is half way between at 0.4 Å.", "As the Fermi level rises through the gap, the defect's charge goes from +1 to 0, then −1. (+1/0) lies 1.46 eV above the valence-band top and 5.17 eV below the conduction-band bottom. (0/−1) lies 3.22 eV above the valence-band top and 3.41 eV below the conduction-band bottom.", "Counting from the valence-band top, the study from r²SCAN+rVV10's energies, in HSE06's gap of 4.7 eV, has (+1/0) at 0.81 eV; (0/−1) at 1.92 eV. That puts (+1/0) 3.87 eV and (0/−1) 2.75 eV below HSE06's conduction-band bottom.", "At a charge of −1, it has 1 H at 1.04 Å and 1 C at 1.29 Å, where O had 1 C at 1.25 Å, and one H atom has moved 0.9 Å towards the defect's site. At a charge of 0, with one unpaired electron and 72% of the atoms' spin on one N, it has 1 C at 1.28 Å, where O had 1 C at 1.25 Å. At a charge of +1, it has 1 C at 1.30 Å, where O had 1 C at 1.25 Å, and 5 H atoms have moved 0.6 to 0.8 Å towards the defect's site.", "At a charge of −1, DD-RSH-CAM leaves a force of 1.6 eV/Å, net of any in the perfect cell, on an atom, so that state might gain up to some tenths of an eV by relaxing.", "The remaining notes are on the crystal's structure and ground state.", "Its volume ends 5% smaller than in the measured structure from which it began."]}, "run_times": {"this_property": ["Our DFT code, r²SCAN DFPT permittivity and Born charges with their ground state (58 atoms, 12 k-points, further k-points of its own for the field's response): 42 s on 16 vCPUs (Intel Xeon).", "Our DFT code, RPA@r²SCAN dielectric matrix at one q-point with its ground state (58 atoms, 1 k-point, 3,306 empty bands, 100 eV screening cutoff): 5.6 min on 16 vCPUs (Intel Xeon).", "Our DFT code, DD-RSH-CAM single point (58 atoms, 8 k-points): 3.5 min on 32 vCPUs (Intel Xeon).", "Our DFT code, DD-RSH-CAM's screened stand-in single point with band energies (58 atoms, 8 k-points, bands at 1 k-point): 5.9 min on 32 vCPUs (Intel Xeon).", "Our DFT code, r²SCAN single point, 2 runs (58 atoms): 10 s (12 k-points) and 22 s (54 k-points) on 16 vCPUs (AMD EPYC).", "Our DFT code, r²SCAN single point with band energies, 4 runs (58 atoms): from 14 s (12 k-points, bands at 10 k-points) to 28 s (12 k-points, bands at 47 k-points) on 16 vCPUs (AMD EPYC), summing to 79 s.", "Our DFT code, HSE06 single point with band energies (58 atoms, 8 k-points, bands at 1 k-point): 2.4 min on 32 vCPUs (AMD EPYC).", "Our DFT code, r²SCAN DFPT Γ-point phonons, permittivity and Born charges with their ground state (58 atoms, 12 k-points, further k-points of its own for the field's response): 2.6 min on 16 vCPUs (AMD EPYC).", "pydefect, finite-size charge corrections, 12 runs: 2 to 3 s each on 4 vCPUs (AMD EPYC), summing to 30 s.", "Its runs, timed or not, include those on the perfect crystal, and the semilocal search for the defect's structures."]}}